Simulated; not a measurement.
{"formula": "Mn2CuSn2", "space_group": "Pmma", "property": "plasma frequency and Fermi velocity", "method": {"name": "r²SCAN", "program": "The DFT code and BoltzTraP2 26.3.1", "known_error": "In our tests on 28 metals, its plasma frequencies missed the measured ones by 13% in the median and were mostly too high, most of all in the magnets Fe and FeSn, at 1.7 and 2.6 times the measured."}, "notes": ["BoltzTraP2 interpolated the bands from 693 irreducible k-points. The sums over the Fermi surface are at 300 K, without spin–orbit coupling. The plasma frequency is Drude's, unscreened. All electrons are taken to have one mean free path λ, which isn't calculated. Correlations that make electrons heavier are left out.", "These are the figures of the magnetic order that is given, and can change much with that order.", "The remaining notes are on the crystal's structure and ground state.", "r²SCAN puts grey tin, the reference for Sn, about 0.1 eV per atom too far below white tin, the metal (against the real difference in Mehl et al., arXiv:2010.07168). So a metal's formation energy can be about 0.1 eV too high for each Sn atom, as our fit to measured intermetallics also finds, with a wide scatter. That changes its energy above the hull only where elemental Sn is a competing phase.", "r²SCAN can give a metal moments that are too large, or that the real one lacks, and can choose the wrong order.", "r²SCAN's large moments on Mn made several metals' volumes over 5% too large in our tests."], "caution": "The crystal's structure or ground state is in some doubt; see the notes after the results.", "values": {"plasma_frequency_eV": 2.84, "rms_fermi_velocity_1e5_m_per_s": 3.79, "resistivity_times_mean_free_path_1e-16_ohm_m2": 25.2, "lowest_plasma_frequency_eV": 2.17, "highest_plasma_frequency_eV": 3.47, "resistivity_times_mean_free_path_along_best_axis_1e-16_ohm_m2": 19.3, "resistivity_times_mean_free_path_along_worst_axis_1e-16_ohm_m2": 39.3}, "structure": {"cell": {"a": 5.396, "b": 4.318, "c": 7.601}, "sites": [["Mn", "2a", 0, 0, 0], ["Mn", "2e", 0.25, 0, 0.351], ["Cu", "2d", 0, 0.5, 0.5], ["Sn", "2e", 0.25, 0, 0.6951], ["Sn", "2f", 0.25, 0.5, 0.1302]], "relaxed_in": "r²SCAN", "starting_structure": "a calculated one from the Open Quantum Materials Database"}, "ground_state": {"method": "r²SCAN", "program": "dft", "energy_above_hull_meV_per_atom": 76, "magnetic_order": "antiferromagnetic", "kind_of_order_is_decided_in_this_method": false}, "notes_on_the_results": {"notes": ["The plasma frequency is 3.47 eV along b, 2.72 along a and 2.17 along c, with a root mean square of 2.84. On their own k-mesh, these sums have 0.38 states per eV and atom at the Fermi level.", "The resistivity times λ is 19.3 × 10⁻¹⁶ Ω m² along b, 24.0 along a and 39.3 along c, with a harmonic mean of 25.2.", "The remaining notes are on the crystal's structure and ground state.", "The magnetic order is undecided, since the lowest states are too close to rank with confidence."]}, "run_times": {"this_property": ["r²SCAN single point with band energies, 8 runs (20 atoms, 252 k-points, spin-polarised): from 37 s (bands at 56 k-points) to 3.3 min (bands at 320 k-points) on 16 vCPUs (AMD EPYC), summing to 14 min.", "BoltzTraP2, band interpolation and Boltzmann transport, 4 runs (20 atoms, 18 bands): from 4 s (56 irreducible k-points) to 6 s (693 irreducible k-points) on 4 vCPUs (Intel Xeon), summing to 18 s.", "Together these used 3.7 vCPU-hours."]}}